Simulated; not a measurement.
{"formula": "Cs2Cu2HfS4", "space_group": "C2/m", "property": "effective masses", "method": {"name": "r²SCAN without spin–orbit coupling or phonons, as the bare bands' conductivity masses, averaged over each edge's carriers at 300 K", "program": "The DFT code and BoltzTraP2 26.3.1"}, "notes": ["A carrier's mass is the harmonic mean over directions.", "The distance to the next band is the least at one k-point, among the states within 0.1 eV of the edge.", "Values are capped at 50 mₑ. A heavier mass is only rough, and the interpolation's noise can make it far too light.", "Coordinates of k are in the reciprocal axes of the conventional cell.", "The remaining notes are on the crystal's structure and ground state.", "r²SCAN puts Cu's and Ag's filled d levels too high, so such a compound's gap is typically 0.6 to 1.1 eV too narrow, and can close."], "caution": "Some of these results are doubtful; see the notes after them.", "values": {"electron_mass_mₑ": 0.56, "electron_masses_by_direction_mₑ": {"along b": 0.25, "at 2° from c": 0.93, "at 2° from the normal to the bc plane": 3.0}, "electron_density_of_states_mass_mₑ": 0.79, "effective_density_of_conduction_states_at_300_K_per_cm3": 1.8e+19, "conduction_bottom_at": "Γ", "distance_to_the_next_conduction_band_eV": 1.37, "hole_mass_mₑ": 0.94, "hole_masses_by_direction_mₑ": {"along b": 0.42, "along a": 1.3, "normal to the ab plane": "over 50"}, "hole_density_of_states_mass_mₑ": 2.4, "effective_density_of_valence_states_at_300_K_per_cm3": 9.2e+19, "valence_top_at": "zone-boundary point k = (0, 0, 0.5)", "distance_to_the_next_valence_band_eV": 0.33}, "structure": {"cell": {"a": 14.12, "b": 3.851, "c": 8.067, "beta": 107.28}, "sites": [["Cs", "4i", 0.14, 0, 0.5632], ["Cu", "4i", 0.3201, 0, 0.0151], ["Hf", "2a", 0, 0, 0], ["S", "4i", 0.188, 0, 0.1532], ["S", "4i", 0.48, 0, 0.2048]], "relaxed_in": "r²SCAN", "starting_structure": "a calculated one from the Alexandria database"}, "ground_state": {"method": "r²SCAN", "program": "dft", "energy_above_hull_meV_per_atom": 35, "magnetic_order": "none"}, "notes_on_the_results": {"notes": ["The valence band comes within 0.02 eV of its top at Γ too.", "Holes, whose edge lies at the zone-boundary point k = (0, 0, 0.5): 0.42 mₑ along b, 1.29 along a and 460 normal to the ab plane, with a harmonic mean of 0.94. Their band comes within 0.02 eV of that edge at Γ, where the gap counts as direct. Their density-of-states mass, with all bands and valleys, is 2.39 mₑ. At the edge's own wavevector, the next band lies 0.45 eV lower. Among the states within 0.1 eV of the edge, that vertical distance falls to about 0.33 eV.", "The gap of these bands, 0.34 eV, is well under HSE06's with spin–orbit coupling, 1.03, so a light band's mass is probably too light."], "on_the_method": {"known_error": "These bands' gap is far from HSE06's, which our tests don't cover, and a light band's mass can then be off by a factor of two or more."}}, "run_times": {"this_property": ["r²SCAN single point with band energies, 5 runs (9 atoms, 108 k-points): from 9 s (bands at 320 k-points) to 14 s (bands at 257 k-points) on 16 vCPUs (Intel Xeon), summing to 56 s.", "BoltzTraP2, band interpolation and Boltzmann transport (9 atoms, 3 bands, 517 irreducible k-points): 4 s on 4 vCPUs (Intel Xeon).", "Together these used 15 vCPU-minutes."]}}